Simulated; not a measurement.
{"formula": "Rb3Tl3ZnCl8", "space_group": "R-3m", "property": "orbital make-up of the electronic states", "method": {"name": "r²SCAN+rVV10, with Löwdin's projections of the states", "program": "our DFT code", "known_error": "In our tests on 61 crystals, our DFT code and VASP agreed within 0.05 eV on a centre and 1 point on a share nine times in ten, but another choice of orbitals often changes a share by 10 to 60% of itself, and typically moves a centre by 0.1 eV, or by 0.3 for an early metal's d and 0.7 for a metal's p."}, "notes": ["Our DFT code projects the states on free atoms' orbitals, made orthogonal by Löwdin's method, and our own script averages over energy, so counts and shares are approximate.", "A shell's centre is the mean energy of the middle 80% of its filled states, over all its element's atoms, and its marks are the means around their 10% and 90% points. Its count includes its share of the bonds, so a formally empty shell has one too.", "In our tests against measurement (in arXiv:1505.05245 and arXiv:2007.11150), r²SCAN put the d states of Zn and Cd 1.6 to 3.2 eV too high.", "Energies are from the valence-band top, and states are counted down to −17 eV. A shell may have gaps between its marks, so its centre is a mean and needn't be a level. Weight in a distant band can pull a mark far out, and the centre too.", "The shares of the highest filled and the lowest empty state are means over any states that are degenerate with them. Those within 0.3 eV can differ, since a flatter band nearby can outweigh that state.", "The rest of the states lies in shells that aren't named, such as most elements' outer s, or in no orbital, as between the atoms. Most metals' empty p shells aren't projected on, so their neighbours' counts and shares take in part of that weight.", "These states are calculated without spin–orbit coupling, which would split Rb 4p and Tl 6p.", "The remaining notes are on the crystal's structure and ground state.", "Without spin–orbit coupling, the gap in r²SCAN+rVV10 of a halide of Tl or Pb is typically about 10% too narrow.", "With spin–orbit coupling a gap in r²SCAN+rVV10 is usually too narrow, so it needn't be nearer the real one than the gap without."], "values": {"filled_shells": {"Rb 4p": {"electrons_per_atom": 6.0, "centre_eV": -9.21, "lower_mark_eV": -9.3, "upper_mark_eV": -9.1}, "Tl 6s": {"electrons_per_atom": 1.9, "centre_eV": -2.97, "lower_mark_eV": -4.2, "upper_mark_eV": -0.1}, "Tl 6p": {"electrons_per_atom": 0.7, "centre_eV": null, "lower_mark_eV": null, "upper_mark_eV": -1.2}, "Zn 3d": {"electrons_per_atom": 10.0, "centre_eV": -5.13, "lower_mark_eV": -5.2, "upper_mark_eV": -4.5}, "Cl 3p": {"electrons_per_atom": 5.6, "centre_eV": -1.56, "lower_mark_eV": -3.2, "upper_mark_eV": -0.6}}, "shares_within_0.3_eV_of_the_valence_band_top_percent": {"Cl 3p": 68, "Tl 6s": 30, "the rest": 2}, "shares_within_0.3_eV_of_the_conduction_band_bottom_percent": {"Tl 6p": 67, "Cl 3p": 8, "Tl 6s": 1, "the rest": 24}, "shares_of_the_highest_filled_state_percent": {"Cl 3p": 73, "Tl 6s": 26, "the rest": 1}, "shares_of_the_lowest_empty_state_percent": {"Tl 6p": 74, "Cl 3p": 4, "Tl 6s": 1, "the rest": 20}}, "structure": {"cell": {"a": 9.017, "c": 21.629}, "sites": [["Rb", "9d", 0.5, 0, 0.5], ["Tl", "9e", 0.5, 0, 0], ["Zn", "3b", 0, 0, 0.5], ["Cl", "6c", 0, 0, 0.2513], ["Cl", "18h", 0.1311, 0.8689, 0.5671]], "relaxed_in": "r²SCAN+rVV10", "starting_structure": "a calculated one from the Alexandria database"}, "ground_state": {"method": "r²SCAN+rVV10", "program": "our DFT code", "energy_above_hull_meV_per_atom": 88, "magnetic_order": "none"}, "notes_on_the_results": {"notes": ["Part of Tl 6p lies far down, among the s bands, which pull its lower mark down to −13.9 eV, and can pull its centre too, which comes out at −4.31 eV, so neither is given as a value.", "The highest energy at which Rb 4p holds most of the states is −9.10 eV, and the next band begins 3.85 eV above that."]}, "run_times": {"this_property": ["Our DFT code, r²SCAN+rVV10 single point with density of states (15 atoms, 4×4×4 k-mesh, 8×8×8 k-mesh for the density of states): 60 s on 16 vCPUs (Intel Xeon)."]}}